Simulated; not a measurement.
{"title": "A matched pair for the selective deposition of Ru: Ru(EtCp)₂, with SiMe₃(NHSiMe₃) as the inhibitor, on Ru(0001) and on Si₃N₄", "precursor": "Ru(EtCp)₂ [bis(ethylcyclopentadienyl)ruthenium]", "inhibitor": "SiMe₃(NHSiMe₃) [hexamethyldisilazane]", "co-reactant": "H₂ [hydrogen]", "series": ["Selective deposition: Ru(EtCp)₂ [bis(ethylcyclopentadienyl)ruthenium], after each inhibitor, on two surfaces. The first is bare Ru(0001), and the second is amorphous Si₃N₄ with 4.3 NH₂ and 4.3 NH per nm²"], "method": "Plane-wave PAW DFT, on periodic slabs. Learned potentials quenched any glass and proposed the poses and paths, and r²SCAN+rVV10 refined the lowest, so it gives the structures, bond lengths and charges. The other functionals' energies are single points on those structures, with hybrids only where the slab has a gap. A lower pose or path may exist, and only a few sorts of first reaction were searched. On a layer those were up to three sorts at what is left of the surface, and one attack on the inhibitor.", "known_errors": "Such calculations failed our test of whether they predict a measured selectivity. A kinetic rule, which we fixed beforehand, turned their energies into a call of growth on one surface, on the other, or with no selectivity. It was right for 22 of 50 published cases (44%), where always saying “no selectivity” is right for 25. Of the 25 selective cases it got 6 and had 3 backwards, and it called 9 of the other 25 selective. Where all the functionals agreed it was right for 19 of 38. On 24 further cases it got 11, as does that same guess. This tests the slabs, the energies and that rule together, and says nothing of any one energy's accuracy. The simpler comparisons of rates that are given here weren't tested themselves, and neither they nor the methods' agreement should be read as a forecast of whether or where a film grows. Each surface is one small, ideal patch, which is taken to stay as it is. A rate is that of the most reactive site that was found, however scarce, so a face with few such sites can seem as reactive as one with many. Steps, grain boundaries, dirt, later reactions, the precursor's decomposition in the gas and the growth of nuclei are left out, so a ratio of first steps' rates isn't a film's selectivity. This method's transition states missed our check against measurements: r²SCAN+rVV10 put 18 of 19, mostly of small molecules on silicon and metals, lower against the gas than experiments do, and was off by 0.38 eV on average (76% of their mean size, or 3.7 decades in a rate at 250 °C), and rev-vdW-DF2 by 0.30 eV (59%). A second check judged r²SCAN+rVV10's mean errors by pass marks that we fixed beforehand. Its measurements are mostly of small molecules, and its desorptions mostly of weakly bound ones, near 200 K. The 55 free-energy barriers to desorption from metals were 22% off, mostly too high, which passes, but is no better than guessing one value for all (rev-vdW-DF2 was 30% off, mostly too low, and misses). Without Au and Ag r²SCAN+rVV10's error is 32%, which would miss. The 31 on bare oxides and graphite were 18% off, which passes (rev-vdW-DF2 was 29% off, and misses). The 20 prefactors of desorption were 1.5 decades off, mostly too high, which only just passes, but is no better than guessing one value for all. The 16 free-energy barriers to a first reaction on metals were 26% off, mostly too low, which misses (rev-vdW-DF2 was 26% off, mostly too low, and misses). The 14 free-energy barriers to a layer's decomposition on metals were 51% off, mostly too high, which misses, and is no better than guessing one value for all (rev-vdW-DF2 was 50% off, and misses). The worst was four times too high, in a perfect layer that left its fragments no free site, and 3 more layers gave no value. The 10 chances that a precursor reacts at a collision were 4.2 decades off, too high in 8, which misses, and is no better than guessing one value for all (rev-vdW-DF2 was 4.0 decades off, too high in 8, and misses). About half of those references are our estimates from the dose that saturates a face, whereas the calculation is for its best site. The 12 chances that H₂ or CH₄ reacts at a collision with a metal were 1.6 decades off, too high in 12, which passes (rev-vdW-DF2 was 1.0 decades off, too high in 10, and passes). The 43 full layers' densities were 27% off, which misses. On metals the outcome was right for 42 of 43 molecules that react on heating, and 18 of 27 that leave whole, which misses. Another 5 of its slowest cases hadn't ended. No rate was checked for a precursor of Mo, Ru or Hf, on a native oxide, or for any precursor on a layer. The Si₃N₄ slab isn't in its lowest form. The values here count from the slab as it was prepared, unless they say otherwise.", "definitions": "Energies are electronic ones, in eV, with no zero-point term. A binding energy, a top and a reaction energy count from the surface and the molecule apart, and are negative where they lie lower. A reaction's top is its highest saddle, or what stands in for one, and its products may lie higher still. Its barrier is that top above the whole molecule's bound state, as it's given. No barrier was searched between that state and the gas or a path's start, so the desorption barrier is taken as the binding's size. A reaction's values are those of the site where its path was followed, and its product may lie lower at another. A table of the fastest reaction's rates takes each method's own fastest at each temperature. But on a layer each reaction's way in from the gas was followed too, and gives the top where it's the harder step. A layer's loss counts from the intact layer, with any co-reactant apart. It's that of one of the better-held molecules, so a weaker one may go sooner, and the last ones later. A method that has no value for it is given r²SCAN+rVV10's in the fates. Those and the uptakes are a freshly dosed layer's, before any co-reactant. A star marks what is bound to the surface, and ·H a molecule or ligand that has taken up a hydrogen.", "rates": {"about": "Rates are by transition-state theory, from each named method's energies on r²SCAN+rVV10's structures, with a value for each temperature. The spread is the range of the methods' logarithms. rev-vdW-DF2 and optB88-vdW are close kin, so their agreement shows little. Gases are ideal, with their translation, rigid rotation, symmetry number and spin. Calculated vibrations are r²SCAN+rVV10's harmonic ones, of the whole molecule and of the surface's light atoms that it engages. A small imaginary one counts as real, and any under 50 cm⁻¹ is raised to that. Estimated vibrations come from a rule of ours, which turns a gas's rigid motions into soft vibrations and is fitted to calculated ones, so their prefactors are only typical ones. On 919 calculated states, most of them outside that fit, it misses the free energy's thermal part by 12% on average (about 13-fold in a rate at 280 °C), and by far more with bulky ligands, so it's shifted to match a like calculated state where there is one. For a bulky precursor that is bonded or reacting on an insulator's layer, that shift instead comes from fits of ours to how tightly its structure is held, made on about 4,000 calculated states. With each face left out in turn, they miss those states' thermal part by 5% on average (about threefold in a rate at 250 °C). They're less sure in the most crowded states, and at a top that is no saddle. On a conductor's layer the same fits are used, and are less sure, since they were made on insulators. They're corrected there by half of their mean miss on the clean face, for that precursor or else for others. Every site is taken to cover 0.2 nm², to match the calculated one, to ignore its neighbours and to trap each molecule that strikes it while it's empty. Desorption follows from that by detailed balance. “At once” marks a constant over kT/h, about 10¹³ s⁻¹, where this theory fails and no spread is given. A reaction's rate is how fast an unreacted site is converted for good, if that were its only reaction. A product can fall back until its by-product leaves, or until a further step uses it up, which is assumed to take a second. Only the time that a site spends unreacted is counted, so a rate can exceed that step's. A layer's group that leaves as a molecule counts as lost only once it's in the gas. An H atom that splits off an arriving molecule on a metal is assumed not to return. The rate includes the wait for a molecule, so it can't exceed the collisions, and methods that all reach that limit may still differ on the barrier. Tunnelling, other conformers and a weakly bound molecule's free gliding are left out, so the spread isn't the whole error. These are single steps on an ideal face, and not rates of growth.", "celsius": [150, 250, 350], "pressures_Pa": {"precursor": 10, "inhibitor": 100, "co-reactant": 100}}, "surfaces": {"Ru(0001)": {"is": "bare Ru(0001)", "work_function_eV": {"r²SCAN+rVV10": 5.15}}, "Si₃N₄": {"is": "amorphous Si₃N₄ with 4.3 NH₂ and 4.3 NH per nm²", "note": "This is one patch of 1.2 nm² of one glass, whose sites differ from each other and from other patches'. Its top has tetrahedra that share an edge, which may be unusually reactive.", "slab's_band_edges_from_the_vacuum_eV": {"r²SCAN+rVV10": {"highest_filled": -4.53, "lowest_empty": -0.76}, "HSE06-D3(BJ)": {"highest_filled": -5.15, "lowest_empty": -0.75}}}}, "precursor_on_the_clean_surfaces": {"Ru(0001)": {"cell": "1.01 nm², 64 atoms before the gas, 3×3 k-points and 510 eV", "doubts": ["Some of these results are doubtful; see the notes after them."], "whole_molecule": {"held_by": "3 bonds between its Ru and the face's Ru and 5 bonds between its C and the face's Ru", "shortest_distances_Å": {"its Ru to the face's Ru": 2.56, "its C to the face's Ru": 2.14}, "its_most_stretched_bond": "Ru–C, by 114%", "bader_charge_of_the_bound_molecule_e": -0.38, "binding_energy_eV": {"r²SCAN+rVV10": -3.15, "rev-vdW-DF2": -2.7, "optB88-vdW": -2.62, "spread": "0.53 eV (17%)"}, "vibrations": "calculated", "desorption": {"log10_prefactor_per_second_at_250_C": 18.1, "log10_rate_constant_per_second": {"r²SCAN+rVV10": [-20.3, -13.0, -8.0], "rev-vdW-DF2": [-15.0, -8.6, -4.3], "optB88-vdW": [-14.0, -7.9, -3.7], "spread": [6.3, 5.1, 4.3]}}}, "fastest_reaction_by_r²SCAN+rVV10_at_250_C": {"equation": "Ru(EtCp)₂ → C₁₄H₁₇Ru* + H*, by C–H scission", "doubts": ["Its top is the highest structure on the lowest way through all that DFT's search calculated, and may be no true saddle.", "Some of these results are doubtful; see the notes after them."], "sort": "scission of one of its C–H bonds", "lengths_at_its_top_Å": {"C–H, parting": 1.44}, "bader_charge_of_the_gas's_atoms_at_its_end_e": -0.59, "vibrations": "calculated", "log10_prefactor_per_second_at_250_C": 13.0, "notes_on_the_results": {"doubts": ["An approximate top stands in for its transition state, so its rate is rough.", "On its path the molecule comes near its periodic image, so the values include that contact."]}}, "log10_rate_of_the_fastest_reaction_per_site_per_second": {"r²SCAN+rVV10": [4.2, 4.1, 4.1], "rev-vdW-DF2": [4.2, 4.1, 4.1], "optB88-vdW": [4.2, 4.1, 4.1], "spread": [0.0, 0.0, 0.0]}, "other_reactions": [{"equation": "Ru(EtCp)₂ → Ru(EtCp)* + EtCp*", "no_result": "DFT followed it, but its top, its product or its rate was unsound, so its values are left out. As calculated it wasn't clearly faster than those that are given, though it might be."}], "notes_on_the_results": {"doubts": ["The bound molecule comes within 2.3 Å of its periodic image, so its energy includes that contact.", "The bound molecule has a bond far longer than in the gas (Ru–C, by 114%), so it's only loosely called whole. Its binding, and the barriers that count from it, are those of a molecule that has already opened or partly come apart."]}}, "Si₃N₄": {"cell": "1.16 nm², 105 atoms before the gas, 1×1 k-points and 510 eV", "doubts": ["Some of these results are doubtful; see the notes after them."], "whole_molecule": {"held_by": "no bond or hydrogen bond, going by distances", "shortest_distances_Å": {"its H to the face's Si": 2.65}, "bader_charge_of_the_bound_molecule_e": -0.01, "binding_energy_eV": {"r²SCAN+rVV10": -0.91, "rev-vdW-DF2": -0.8, "optB88-vdW": -1.08, "HSE06-D3(BJ)": -1.05, "ωB97M-V": -1.04, "spread": "0.28 eV (31%)"}, "vibrations": "calculated", "desorption": {"log10_prefactor_per_second_at_250_C": 17.6, "log10_rate_constant_per_second": {"r²SCAN+rVV10": [8.0, 9.8, 11.0], "rev-vdW-DF2": [9.3, 10.9, 12.0], "optB88-vdW": [6.0, 8.2, 9.7], "HSE06-D3(BJ)": [6.3, 8.5, 9.9], "ωB97M-V": [6.5, 8.6, 10.0], "spread": [3.3, 2.7, 2.3]}}}, "fastest_reaction_by_r²SCAN+rVV10_at_250_C": {"equation": "N–H* + Ru(EtCp)₂ → N–Ru(EtCp)* + EtCpH", "doubts": ["Some of these results are doubtful; see the notes after them."], "sort": "exchange of its EtCp with the face's N–H", "lengths_at_its_top_Å": {"N–H, parting": 1.43, "H–C, forming": 1.29, "Ru–N, forming": 2.11}, "barrier_eV": {"r²SCAN+rVV10": 2.53, "rev-vdW-DF2": 2.42, "optB88-vdW": 2.37, "HSE06-D3(BJ)": 2.73, "ωB97M-V": 3.03, "spread": "0.66 eV (26%)"}, "reaction_energy_with_the_by_product_in_the_gas_eV": {"r²SCAN+rVV10": 1.74, "rev-vdW-DF2": 1.67, "optB88-vdW": 1.47, "HSE06-D3(BJ)": 1.69, "ωB97M-V": 1.82, "spread": "0.35 eV (20%)"}, "desorption_barrier_of_the_by_product_eV": {"r²SCAN+rVV10": 0.66, "rev-vdW-DF2": 0.56, "optB88-vdW": 0.74, "HSE06-D3(BJ)": 0.54, "ωB97M-V": 0.48, "spread": "0.26 eV (39%)"}, "vibrations": "calculated", "log10_prefactor_per_second_at_250_C": 12.3, "notes_on_the_results": {"doubts": ["A stretch of its way has no located saddle, and a higher one may lie there.", "A path with a saddle 0.18 eV lower was passed over, for its poorer product or its other stages."]}}, "log10_rate_of_the_fastest_reaction_per_site_per_second": {"r²SCAN+rVV10": [-20.0, -16.4, -14.0], "rev-vdW-DF2": [-20.1, -16.5, -14.1], "optB88-vdW": [-16.2, -13.4, -11.4], "HSE06-D3(BJ)": [-20.8, -17.1, -14.5], "ωB97M-V": [-24.4, -20.1, -17.0], "spread": [8.2, 6.7, 5.6]}, "notes_on_the_results": {"doubts": ["The bound molecule comes within 2.7 Å of its periodic image, so its energy includes that contact."]}}}, "inhibitor_on_the_clean_surfaces": {"Ru(0001)": {"cell": "1.01 nm², 64 atoms before the gas, 3×3 k-points and 510 eV", "whole_molecule": {"held_by": "no bond or hydrogen bond, going by distances", "shortest_distances_Å": {"its H to the face's Ru": 2.01}, "bader_charge_of_the_bound_molecule_e": 0.0, "binding_energy_eV": {"r²SCAN+rVV10": -1.06, "rev-vdW-DF2": -0.76, "optB88-vdW": -0.88, "spread": "0.30 eV (28%)"}, "vibrations": "calculated", "desorption": {"log10_prefactor_per_second_at_250_C": 17.5, "log10_rate_constant_per_second": {"r²SCAN+rVV10": [5.1, 7.5, 9.1], "rev-vdW-DF2": [8.8, 10.5, 11.6], "optB88-vdW": [7.3, 9.3, 10.6], "spread": [3.7, 3.0, 2.5]}}}, "fastest_reaction_by_r²SCAN+rVV10_at_250_C": {"equation": "SiMe₃(NHSiMe₃) → C₆H₁₈NSi₂* + H*, by C–H scission", "doubts": ["Some of these results are doubtful; see the notes after them."], "sort": "scission of one of its C–H bonds", "lengths_at_its_top_Å": {"C–H, parting": 1.45}, "bader_charge_of_the_gas's_atoms_at_its_end_e": -0.63, "vibrations": "calculated and estimated", "log10_prefactor_per_second_at_250_C": 10.6, "notes_on_the_results": {"doubts": ["Its reaction energy is that of a lower form of the product, to which no way was calculated."]}}, "other_reactions": [{"equation": "SiMe₃(NHSiMe₃) → SiMe₃* + NHSiMe₃*", "doubts": ["Some of these results are doubtful; see the notes after them."], "notes_on_the_results": {"doubts": ["Its top is a constrained structure, and no saddle.", "On its path the molecule comes near its periodic image, so the values include that contact."]}}, {"equation": "SiMe₃(NHSiMe₃) → Si₂C₅H₁₆N* + CH₃*", "doubts": ["Some of these results are doubtful; see the notes after them."], "notes_on_the_results": {"doubts": ["Its reaction energy is that of a lower form of the product, to which no way was calculated."]}}, {"equation": "SiMe₃(NHSiMe₃) → hmds* + H*, by N–H scission", "doubts": ["Some of these results are doubtful; see the notes after them."], "notes_on_the_results": {"doubts": ["Its reaction energy is that of a lower form of the product, to which no way was calculated."]}}]}, "Si₃N₄": {"cell": "1.16 nm², 105 atoms before the gas, 1×1 k-points and 510 eV", "whole_molecule": {"held_by": "1 hydrogen bond between its N and the face's H and 1 hydrogen bond between its H and the face's N", "shortest_distances_Å": {"its N to the face's H": 2.26, "its H to the face's N": 2.38}, "bader_charge_of_the_bound_molecule_e": -0.01, "binding_energy_eV": {"r²SCAN+rVV10": -0.81, "rev-vdW-DF2": -0.74, "optB88-vdW": -1.0, "HSE06-D3(BJ)": -0.97, "ωB97M-V": -0.9, "spread": "0.26 eV (32%)"}, "vibrations": "calculated", "desorption": {"log10_prefactor_per_second_at_250_C": 18.2, "log10_rate_constant_per_second": {"r²SCAN+rVV10": [9.8, 11.4, 12.5], "rev-vdW-DF2": [10.6, 12.1, 13.1], "optB88-vdW": [7.6, 9.7, 11.0], "HSE06-D3(BJ)": [7.9, 9.9, 11.2], "ωB97M-V": [8.8, 10.6, 11.8], "spread": [3.0, 2.4, 2.1]}}}, "fastest_reaction_by_r²SCAN+rVV10_at_250_C": {"equation": "N–H* + SiMe₃(NHSiMe₃) → N–SiMe₃* + SiMe₃(NH₂)", "sort": "exchange of its NHSiMe₃ with the face's N–H", "lengths_at_its_top_Å": {"N–H, parting": 1.15, "H–N, forming": 1.46, "Si–N, forming": 1.92}, "barrier_eV": {"r²SCAN+rVV10": 1.75, "rev-vdW-DF2": 1.66, "optB88-vdW": 1.73, "HSE06-D3(BJ)": 1.73, "ωB97M-V": 1.87, "spread": "0.21 eV (12%)"}, "desorption_barrier_of_the_by_product_eV": {"r²SCAN+rVV10": 0.8, "rev-vdW-DF2": 0.75, "optB88-vdW": 0.94, "HSE06-D3(BJ)": 0.93, "ωB97M-V": 0.84, "spread": "0.19 eV (24%)"}, "vibrations": "calculated", "log10_prefactor_per_second_at_250_C": 12.1}, "other_reactions": [{"equation": "SiMe₃(NHSiMe₃) → hmds* + H*, by N–H scission, opening one of the face's Si–N bonds", "doubts": ["Some of these results are doubtful; see the notes after them."], "r²SCAN+rVV10": {"reaction_energy_eV": -0.07}, "notes_on_the_results": {"doubts": ["At 250 °C its product mostly falls back.", "One of its bonds parts where no saddle was located, so its saddle is that of another stage.", "Its reaction energy is that of a lower form of the product, to which no way was calculated."]}}]}}, "inhibitor_layers": {"Ru(0001)": {"form": "a layer of Si₂C₆H₁₈N from SiMe₃(NHSiMe₃), held by C–Ru and N–Ru bonds (SiMe₃(NHSiMe₃) → Si₂C₆H₁₈N* + ½ H₂)", "doubts": ["Some of these results are doubtful; see the notes after them."], "molecules_in_the_cell": 3, "molecules_per_nm2": 1.9, "height_Å": 6.5, "bonds_to_the_face": {"Si–Ru": {"for_each_molecule": 0.3, "mean_Å": 3.03}, "C–Ru": {"for_each_molecule": 3.0, "mean_Å": 2.27}, "N–Ru": {"for_each_molecule": 0.3, "mean_Å": 2.41}}, "share_of_the_face_hidden_from_above": 0.91, "widest_opening_from_above_Å": 1.9, "widest_opening_with_one_missing_Å": 4.9, "energy_of_adding_the_first_eV": {"r²SCAN+rVV10": -1.51, "rev-vdW-DF2": -1.16, "optB88-vdW": -1.1, "spread": "0.41 eV (27%)"}, "loss_by_heat": {"equation": "C₆H₁₈NSi₂* → CH₂* + C₅H₁₆NSi₂*", "doubts": ["Only the scission of one of each molecule's Si–C bonds was searched. Its other bonds may part far sooner.", "Some of these results are doubtful; see the notes after them."], "vibrations": "calculated and estimated", "log10_rate_of_crossing_its_top_per_molecule_per_second": {"r²SCAN+rVV10": [11.3, 11.6, 11.8], "rev-vdW-DF2": [11.4, 11.7, 11.9], "optB88-vdW": [10.6, 11.1, 11.4], "spread": [0.8, 0.6, 0.5]}, "notes_on_the_results": {"doubts": ["By r²SCAN+rVV10 at 250 °C its product mostly falls back, so its rate of crossing is an upper limit on its decomposing by this path.", "In C₆H₁₈NSi₂* → CH₂* + C₅H₁₆NSi₂* nothing was followed to the gas. Its products lie where the path ended, which may be far above their lowest places. So the molecule may decompose nearly as fast as it crosses that top."]}}, "notes_on_the_results": {"doubts": ["The program warned of the cell with 4 molecules (density in vacuum)."]}}, "Si₃N₄": {"no_layer": "No layer was built, since by r²SCAN+rVV10 the whole molecule leaves within a second even at 100 °C, and no reaction that was found would leave a lasting product within an hour at 1 kPa and up to 400 °C."}}, "comparison": {"about": "These are calculated steps on ideal slabs, and no forecast of whether or where a film grows, even where the methods agree. A rule that we built on such steps called 22 of 50 published cases of selective deposition rightly (44%), where always saying “no selectivity” gets 25. What follows comes from the same states as the rates above. The precursor's uptake is how often an empty site gains it for at least a second. Where the bound molecule stays that long, every collision is assumed to count, less any that a calculated saddle before that state turns back. Otherwise it's the collisions times the chance of its likeliest reaction that leaves its central atom there. It has a range where a product can fall back or carry that atom off, or where the whole molecule, if it ignored its neighbours, would fill most sites but leaves within a second, as the further step that uses that state up takes a second or no time. Where r²SCAN+rVV10 has a by-product leave within that second, its calculated exit is the further step, and gives no range. By our own criterion the inhibitor stays where a lone molecule takes the layer's form within 100 s at 100 Pa, and then can't return to the gas within a second. A form that loses an H to a metal, or an acidic one to a bare metallic nitride's N or a metal's adsorbed O (whose hop to the metal is assumed), stays instead unless it's over 0.2 eV uphill in free energy, with that H adsorbed or gone as H₂ at 0.1 Pa, and always where we lack the H's energy. The layer is then taken to be complete, unless heat removes one of its molecules, or takes one over the top of a scission on a metal (other than a β hydrogen's), within a second, which may only thin it, and the precursor then has no rate. Nor has it where a form that wouldn't last crosses such a top, or loses one of two fragments other than H, sooner than it returns to the gas. Otherwise, where no form stays the surface is taken to be clean, though a few molecules may still break there, and where only another form does, whose layer wasn't calculated, the precursor has no rate. A layer is full by our own cut-off on what a further molecule gains, and a missing molecule's site is as it was before the inhibitor came. Further bonds, cross-links and reactions of a molecule's leftover ligands are left out, and only a few sorts of loss were searched. A form that has given off a by-product is assumed not to return, though on a hydroxylated oxide it might, by taking a neighbouring OH's proton.", "the_inhibitor's_fate": {"Ru(0001)": {"note": "These leave out a possible way of decomposing, which wasn't searched.", "r²SCAN+rVV10": ["thins or decomposes", "thins or decomposes", "thins or decomposes"], "rev-vdW-DF2": ["thins or decomposes", "thins or decomposes", "thins or decomposes"], "optB88-vdW": ["thins or decomposes", "thins or decomposes", "thins or decomposes"]}, "Si₃N₄": {"r²SCAN+rVV10": ["reacts too slowly to stay", "reacts too slowly to stay", "reacts too slowly to stay"], "rev-vdW-DF2": ["reacts too slowly to stay", "reacts too slowly to stay", "reacts too slowly to stay"], "optB88-vdW": ["reacts too slowly to stay", "reacts too slowly to stay", "reacts too slowly to stay"], "HSE06-D3(BJ)": ["reacts too slowly to stay", "reacts too slowly to stay", "reacts too slowly to stay"], "ωB97M-V": ["reacts too slowly to stay", "reacts too slowly to stay", "reacts too slowly to stay"]}}, "log10_of_the_precursor's_uptake_on_Ru(0001)_over_that_on_Si₃N₄": {"without the inhibitor": {"r²SCAN+rVV10": [24.2, 20.6, 18.1], "rev-vdW-DF2": [24.3, 20.7, 18.2], "optB88-vdW": [20.4, 17.5, 15.5], "spread": [3.9, 3.2, 2.7]}}, "at_250_C": {"the inhibitor": "By r²SCAN+rVV10, on Ru(0001) the inhibitor thins or decomposes, and on Si₃N₄ it reacts too slowly to stay. On Ru(0001) heat breaks up a better-held molecule of the layer in very roughly 10^-12 s (C₆H₁₈NSi₂* → CH₂* + C₅H₁₆NSi₂*, -0.3 eV), though its fragments may rejoin. What that leaves can differ from the calculated gap.", "without the inhibitor": "By r²SCAN+rVV10, on Ru(0001) the precursor binds by 3.2 eV and stays, and is assumed to be taken up at every collision, which is an upper limit, as any barrier on its way in is left out. On Ru(0001) its bound state already has a bond far longer than in the gas, and so is partly reacted. On Si₃N₄ the precursor is taken up by reacting (N–H* + Ru(EtCp)₂ → N–Ru(EtCp)* + EtCpH), at under 10^-10 s⁻¹. On Si₃N₄ part of that reaction's way has no calculated top, so the rate may be too high. On Si₃N₄ that reaction may have an easier way than the one that is given, so the rate may be too low. Its calculated uptake is at least tenfold faster on Ru(0001) by all 3 methods."}}, "run_times": {"about": "Measured hours of all the calculations that this pair draws on, most of which other records share. A card is a GPU.", "programs": ["dft", "dft", "PET-MAD-S 1.6.0", "simple-dftd3 1.7"], "r²SCAN+rVV10": {"core_hours": 2681.33, "card_hours": 0.37}, "rev-vdW-DF2": {"core_hours": 235.89}, "optB88-vdW": {"core_hours": 246.4}, "HSE06-D3(BJ)": {"core_hours": 0.14, "card_hours": 0.07}, "ωB97M-V": {"core_hours": 0.41, "card_hours": 0.12}, "searches, and other runs": {"core_hours": 588.61, "card_hours": 0.24}}}